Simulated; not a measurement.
{"series": "on several surfaces: first Sn(NMe₂)₄ binds at X–H and loses NMe₂ as HNMe₂; and in this step O₃ enters a C–H bond of the grafted group's NMe₂", "what_changes": "the surface", "about": "These values are gathered from the members' own records, and the series may have further members that aren't given here. A pair of members is compared in the methods that have both. The methods disagree on it if two put it in opposite orders, each by more than any stated margin, and it's otherwise too close to tell if one is within that margin. Signs are counted likewise. A percentage is null where the mean size is within the margin. Agreement between methods doesn't show that they're right.", "quantities": [{"quantity": "the barrier from the lowest earlier minimum on the surface to the saddle, in eV", "methods_and_checks": [{"for": ["hydroxylated rutile SnO₂(110), with 4.7 terminal OH and 4.7 bridging OH per nm²"], "about": "Plane-wave PAW DFT on slabs in the DFT code, with no zero-point terms. A learned potential proposed the structures, r²SCAN+rVV10 converged them, and any other method is a single point on those. This sort of step hasn't been checked against measurements. Where 17 of our saddles' energies from the gas were set against experiments, mostly for small molecules on silicon and metals, r²SCAN+rVV10 was off by 0.38 eV on average (70% of their mean size), and too low in 16. On the same structures the error was 0.30 eV (55%) in rev-vdW-DF2, 0.28 eV (51%) in RPBE. RPBE has no dispersion term, so can put a state that dispersion binds, as it does a large adsorbed molecule, far too high. The methods' agreement is therefore also counted without it."}, {"for": ["α-cristobalite SiO₂(101) with 4.9 single silanols per nm²"], "about": "Plane-wave PAW DFT on slabs in the DFT code, with no zero-point terms. A learned potential proposed the structures, r²SCAN+rVV10 converged them, and any other method is a single point on those. This sort of step hasn't been checked against measurements. Where 17 of our saddles' energies from the gas were set against experiments, mostly for small molecules on silicon and metals, r²SCAN+rVV10 was off by 0.38 eV on average (70% of their mean size), and too low in 16. On the same structures the error was 0.30 eV (55%) in rev-vdW-DF2, 0.28 eV (51%) in RPBE. RPBE has no dispersion term, so can put a state that dispersion binds, as it does a large adsorbed molecule, far too high. The methods' agreement is therefore also counted without it. A value “on a cluster” is a hybrid's on the slab, corrected to the named method on a cluster that is cut from it, and so isn't independent of that hybrid's."}], "members": [{"member": "hydroxylated rutile SnO₂(110), with 4.7 terminal OH and 4.7 bridging OH per nm²", "note": "Its own record lists a doubt. It counts from a metastable form of the surface, which other members may not. Its barrier is out of a deeper well, in which a bond has already changed. The program warned of one of its states in HSE06-D3(BJ).", "r²SCAN+rVV10": 0.22, "HSE06-D3(BJ)": 0.35, "rev-vdW-DF2": 0.31, "RPBE": 0.52}, {"member": "α-cristobalite SiO₂(101) with 4.9 single silanols per nm²", "note": "Its own record lists a doubt.", "r²SCAN+rVV10": 0.75, "HSE06-D3(BJ)": 0.54, "rev-vdW-DF2": 0.4, "RPBE": 0.06}], "agreement": {"margin": 0.03, "all methods but RPBE": {"on_each_member's_sign": {"agree": 2, "disagree": 0}, "on_each_pair's_order": {"agree": 1, "disagree": 0}}, "all methods": {"on_each_member's_sign": {"agree": 2, "disagree": 0}, "on_each_pair's_order": {"agree": 0, "disagree": 1}}, "HSE06-D3(BJ) against r²SCAN+rVV10": {"on_each_member's_sign": {"agree": 2, "disagree": 0}, "on_each_pair's_order": {"agree": 1, "disagree": 0}, "mean_difference": -0.04, "mean_absolute_difference_as_percent_of_the_mean_size": 35.1, "mean_absolute_difference_in_changes_between_members_as_percent_of_their_mean_size": 64.2}, "rev-vdW-DF2 against r²SCAN+rVV10": {"on_each_member's_sign": {"agree": 2, "disagree": 0}, "on_each_pair's_order": {"agree": 1, "disagree": 0}, "mean_difference": -0.13, "mean_absolute_difference_as_percent_of_the_mean_size": 45.4, "mean_absolute_difference_in_changes_between_members_as_percent_of_their_mean_size": 83.0}, "RPBE against r²SCAN+rVV10": {"on_each_member's_sign": {"agree": 2, "disagree": 0}, "on_each_pair's_order": {"agree": 0, "disagree": 1}, "mean_difference": -0.195, "mean_absolute_difference_as_percent_of_the_mean_size": 102.1, "mean_absolute_difference_in_changes_between_members_as_percent_of_their_mean_size": 186.8}}}, {"quantity": "the largest rise on the whole way from the reactants to the products, any desorption included, in eV", "methods_and_checks": [{"for": ["hydroxylated rutile SnO₂(110), with 4.7 terminal OH and 4.7 bridging OH per nm²"], "about": "Plane-wave PAW DFT on slabs in the DFT code, with no zero-point terms. A learned potential proposed the structures, r²SCAN+rVV10 converged them, and any other method is a single point on those. This sort of step hasn't been checked against measurements. Where 17 of our saddles' energies from the gas were set against experiments, mostly for small molecules on silicon and metals, r²SCAN+rVV10 was off by 0.38 eV on average (70% of their mean size), and too low in 16. On the same structures the error was 0.30 eV (55%) in rev-vdW-DF2, 0.28 eV (51%) in RPBE. RPBE has no dispersion term, so can put a state that dispersion binds, as it does a large adsorbed molecule, far too high. The methods' agreement is therefore also counted without it."}, {"for": ["α-cristobalite SiO₂(101) with 4.9 single silanols per nm²"], "about": "Plane-wave PAW DFT on slabs in the DFT code, with no zero-point terms. A learned potential proposed the structures, r²SCAN+rVV10 converged them, and any other method is a single point on those. This sort of step hasn't been checked against measurements. Where 17 of our saddles' energies from the gas were set against experiments, mostly for small molecules on silicon and metals, r²SCAN+rVV10 was off by 0.38 eV on average (70% of their mean size), and too low in 16. On the same structures the error was 0.30 eV (55%) in rev-vdW-DF2, 0.28 eV (51%) in RPBE. RPBE has no dispersion term, so can put a state that dispersion binds, as it does a large adsorbed molecule, far too high. The methods' agreement is therefore also counted without it. A value “on a cluster” is a hybrid's on the slab, corrected to the named method on a cluster that is cut from it, and so isn't independent of that hybrid's."}], "members": [{"member": "hydroxylated rutile SnO₂(110), with 4.7 terminal OH and 4.7 bridging OH per nm²", "note": "Its own record lists a doubt. It counts from a metastable form of the surface, which other members may not. Its barrier is out of a deeper well, in which a bond has already changed. The program warned of one of its states in HSE06-D3(BJ).", "r²SCAN+rVV10": 0.22, "HSE06-D3(BJ)": 0.35, "rev-vdW-DF2": 0.31, "RPBE": 0.52}, {"member": "α-cristobalite SiO₂(101) with 4.9 single silanols per nm²", "note": "Its own record lists a doubt.", "r²SCAN+rVV10": 0.75, "HSE06-D3(BJ)": 0.54, "rev-vdW-DF2": 0.4, "RPBE": 0.26}], "agreement": {"margin": 0.03, "all methods but RPBE": {"on_each_member's_sign": {"agree": 2, "disagree": 0}, "on_each_pair's_order": {"agree": 1, "disagree": 0}}, "all methods": {"on_each_member's_sign": {"agree": 2, "disagree": 0}, "on_each_pair's_order": {"agree": 0, "disagree": 1}}, "HSE06-D3(BJ) against r²SCAN+rVV10": {"on_each_member's_sign": {"agree": 2, "disagree": 0}, "on_each_pair's_order": {"agree": 1, "disagree": 0}, "mean_difference": -0.04, "mean_absolute_difference_as_percent_of_the_mean_size": 35.1, "mean_absolute_difference_in_changes_between_members_as_percent_of_their_mean_size": 64.2}, "rev-vdW-DF2 against r²SCAN+rVV10": {"on_each_member's_sign": {"agree": 2, "disagree": 0}, "on_each_pair's_order": {"agree": 1, "disagree": 0}, "mean_difference": -0.13, "mean_absolute_difference_as_percent_of_the_mean_size": 45.4, "mean_absolute_difference_in_changes_between_members_as_percent_of_their_mean_size": 83.0}, "RPBE against r²SCAN+rVV10": {"on_each_member's_sign": {"agree": 2, "disagree": 0}, "on_each_pair's_order": {"agree": 0, "disagree": 1}, "mean_difference": -0.095, "mean_absolute_difference_as_percent_of_the_mean_size": 81.4, "mean_absolute_difference_in_changes_between_members_as_percent_of_their_mean_size": 149.1}}}, {"quantity": "the adsorption energy, in eV", "methods_and_checks": [{"for": ["hydroxylated rutile SnO₂(110), with 4.7 terminal OH and 4.7 bridging OH per nm²"], "about": "Plane-wave PAW DFT on slabs in the DFT code, with no zero-point terms. A learned potential proposed the structures, r²SCAN+rVV10 converged them, and any other method is a single point on those. This sort of step hasn't been checked against measurements. Where 17 of our saddles' energies from the gas were set against experiments, mostly for small molecules on silicon and metals, r²SCAN+rVV10 was off by 0.38 eV on average (70% of their mean size), and too low in 16. On the same structures the error was 0.30 eV (55%) in rev-vdW-DF2, 0.28 eV (51%) in RPBE. RPBE has no dispersion term, so can put a state that dispersion binds, as it does a large adsorbed molecule, far too high. The methods' agreement is therefore also counted without it."}, {"for": ["α-cristobalite SiO₂(101) with 4.9 single silanols per nm²"], "about": "Plane-wave PAW DFT on slabs in the DFT code, with no zero-point terms. A learned potential proposed the structures, r²SCAN+rVV10 converged them, and any other method is a single point on those. This sort of step hasn't been checked against measurements. Where 17 of our saddles' energies from the gas were set against experiments, mostly for small molecules on silicon and metals, r²SCAN+rVV10 was off by 0.38 eV on average (70% of their mean size), and too low in 16. On the same structures the error was 0.30 eV (55%) in rev-vdW-DF2, 0.28 eV (51%) in RPBE. RPBE has no dispersion term, so can put a state that dispersion binds, as it does a large adsorbed molecule, far too high. The methods' agreement is therefore also counted without it. A value “on a cluster” is a hybrid's on the slab, corrected to the named method on a cluster that is cut from it, and so isn't independent of that hybrid's."}], "members": [{"member": "hydroxylated rutile SnO₂(110), with 4.7 terminal OH and 4.7 bridging OH per nm²", "note": "Its own record lists a doubt. It counts from a metastable form of the surface, which other members may not. Its barrier is out of a deeper well, in which a bond has already changed. In its adsorbed state the surface is already a radical, so the gas has begun to react. The program warned of one of its states in rev-vdW-DF2.", "r²SCAN+rVV10": -0.98, "HSE06-D3(BJ)": -0.67, "rev-vdW-DF2": -0.81, "RPBE": -0.16}, {"member": "α-cristobalite SiO₂(101) with 4.9 single silanols per nm²", "note": "Its own record lists a doubt. In its adsorbed state the surface is already a radical, so the gas has begun to react.", "r²SCAN+rVV10": -1.39, "HSE06-D3(BJ)": -0.85, "rev-vdW-DF2": -0.91, "RPBE": -0.07}], "agreement": {"margin": 0.03, "all methods but RPBE": {"on_each_member's_sign": {"agree": 2, "disagree": 0}, "on_each_pair's_order": {"agree": 1, "disagree": 0}}, "all methods": {"on_each_member's_sign": {"agree": 2, "disagree": 0}, "on_each_pair's_order": {"agree": 0, "disagree": 1}}, "HSE06-D3(BJ) against r²SCAN+rVV10": {"on_each_member's_sign": {"agree": 2, "disagree": 0}, "on_each_pair's_order": {"agree": 1, "disagree": 0}, "mean_difference": 0.425, "mean_absolute_difference_as_percent_of_the_mean_size": 35.9, "mean_absolute_difference_in_changes_between_members_as_percent_of_their_mean_size": 56.1}, "rev-vdW-DF2 against r²SCAN+rVV10": {"on_each_member's_sign": {"agree": 2, "disagree": 0}, "on_each_pair's_order": {"agree": 1, "disagree": 0}, "mean_difference": 0.325, "mean_absolute_difference_as_percent_of_the_mean_size": 27.4, "mean_absolute_difference_in_changes_between_members_as_percent_of_their_mean_size": 75.6}, "RPBE against r²SCAN+rVV10": {"on_each_member's_sign": {"agree": 2, "disagree": 0}, "on_each_pair's_order": {"agree": 0, "disagree": 1}, "mean_difference": 1.07, "mean_absolute_difference_as_percent_of_the_mean_size": 90.3, "mean_absolute_difference_in_changes_between_members_as_percent_of_their_mean_size": 122.0}}}, {"quantity": "the reaction energy, in eV", "methods_and_checks": [{"for": ["hydroxylated rutile SnO₂(110), with 4.7 terminal OH and 4.7 bridging OH per nm²"], "about": "Plane-wave PAW DFT on slabs in the DFT code, with no zero-point terms. A learned potential proposed the structures, r²SCAN+rVV10 converged them, and any other method is a single point on those. This sort of step hasn't been checked against measurements. Where 17 of our saddles' energies from the gas were set against experiments, mostly for small molecules on silicon and metals, r²SCAN+rVV10 was off by 0.38 eV on average (70% of their mean size), and too low in 16. On the same structures the error was 0.30 eV (55%) in rev-vdW-DF2, 0.28 eV (51%) in RPBE. RPBE has no dispersion term, so can put a state that dispersion binds, as it does a large adsorbed molecule, far too high. The methods' agreement is therefore also counted without it."}, {"for": ["α-cristobalite SiO₂(101) with 4.9 single silanols per nm²"], "about": "Plane-wave PAW DFT on slabs in the DFT code, with no zero-point terms. A learned potential proposed the structures, r²SCAN+rVV10 converged them, and any other method is a single point on those. This sort of step hasn't been checked against measurements. Where 17 of our saddles' energies from the gas were set against experiments, mostly for small molecules on silicon and metals, r²SCAN+rVV10 was off by 0.38 eV on average (70% of their mean size), and too low in 16. On the same structures the error was 0.30 eV (55%) in rev-vdW-DF2, 0.28 eV (51%) in RPBE. RPBE has no dispersion term, so can put a state that dispersion binds, as it does a large adsorbed molecule, far too high. The methods' agreement is therefore also counted without it. A value “on a cluster” is a hybrid's on the slab, corrected to the named method on a cluster that is cut from it, and so isn't independent of that hybrid's."}], "members": [{"member": "hydroxylated rutile SnO₂(110), with 4.7 terminal OH and 4.7 bridging OH per nm²", "note": "Its own record lists a doubt. It counts from a metastable form of the surface, which other members may not. Its barrier is out of a deeper well, in which a bond has already changed.", "r²SCAN+rVV10": -2.76, "HSE06-D3(BJ)": -2.73, "rev-vdW-DF2": -2.42, "RPBE": -1.59}, {"member": "α-cristobalite SiO₂(101) with 4.9 single silanols per nm²", "note": "Its own record lists a doubt.", "r²SCAN+rVV10": -2.76, "HSE06-D3(BJ)": -2.7, "rev-vdW-DF2": -2.42, "RPBE": -1.59}], "agreement": {"margin": 0.03, "all methods but RPBE": {"on_each_member's_sign": {"agree": 2, "disagree": 0}, "on_each_pair's_order": {"agree": 0, "disagree": 0, "too_close_to_tell": 1}}, "all methods": {"on_each_member's_sign": {"agree": 2, "disagree": 0}, "on_each_pair's_order": {"agree": 0, "disagree": 0, "too_close_to_tell": 1}}, "HSE06-D3(BJ) against r²SCAN+rVV10": {"on_each_member's_sign": {"agree": 2, "disagree": 0}, "on_each_pair's_order": {"agree": 0, "disagree": 0, "too_close_to_tell": 1}, "mean_difference": 0.045, "mean_absolute_difference_as_percent_of_the_mean_size": 1.6, "mean_absolute_difference_in_changes_between_members_as_percent_of_their_mean_size": null}, "rev-vdW-DF2 against r²SCAN+rVV10": {"on_each_member's_sign": {"agree": 2, "disagree": 0}, "on_each_pair's_order": {"agree": 0, "disagree": 0, "too_close_to_tell": 1}, "mean_difference": 0.34, "mean_absolute_difference_as_percent_of_the_mean_size": 12.3, "mean_absolute_difference_in_changes_between_members_as_percent_of_their_mean_size": null}, "RPBE against r²SCAN+rVV10": {"on_each_member's_sign": {"agree": 2, "disagree": 0}, "on_each_pair's_order": {"agree": 0, "disagree": 0, "too_close_to_tell": 1}, "mean_difference": 1.17, "mean_absolute_difference_as_percent_of_the_mean_size": 42.4, "mean_absolute_difference_in_changes_between_members_as_percent_of_their_mean_size": null}}}]}